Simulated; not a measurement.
{"formula": "Hg2CdSe2S", "space_group": "Cmc2_1", "property": "surface energy and work function", "of": {"face": "(1 0 0)", "termination": "HgSe, with CdS at 2.09 Å beneath it as cut"}, "method": {"name": "r²SCAN+rVV10 on a slab", "program": "dft", "known_error": "In our r²SCAN tests, work functions were 0.2 eV too low on average and up to 0.7 (37 faces of 16 crystals), and five elements' mean surface energies within 21% of measurement; compounds' are untested."}, "notes": ["The surface stress is rough: in our test on one face of a metal, it went from 0.8 to 1.9 N/m with the mesh and the thickness.", "The cut breaks 7.7 Hg–Se (2.65 Å) bonds per nm², for the two new faces together.", "The slab is bare and stoichiometric. A learned potential (PET-OMat) chose its cut and starting positions, from which r²SCAN+rVV10 relaxed it. A reconstruction may have been missed, and no other thickness was tried.", "The values leave out spin–orbit coupling."], "caution": "Some of these results are doubtful; see the notes after them.", "structure": {"cell": {"a": 12.823, "b": 7.397, "c": 6.99}, "sites": [["Hg", "8b", 0.1622, 0.1732, 0], ["Cd", "4a", 0, 0.3433, 0.4815], ["Se", "8b", 0.1637, 0.1685, 0.618], ["S", "4a", 0, 0.3398, 0.1191]], "relaxed_in": "r²SCAN+rVV10", "starting_structure": "a calculated one from the Alexandria database", "slab": {"atoms": 24, "thickness_A": 12.8, "surface_cell": {"a": 6.99, "b": 7.4, "gamma": 90.0}}}, "values": {"surface_energy_J_per_m2": 0.28, "work_function_eV": null, "tensile_surface_stress_averaged_over_directions_N_per_m": 0.4, "outer_atoms_move_out_from_slab_middle_A": {"Hg": -0.54, "Se": 0.19}}, "ground_state": {"method": "r²SCAN+rVV10", "program": "dft", "energy_above_hull_meV_per_atom": 39, "magnetic_order": "none"}, "notes_on_the_results": {"notes": ["The crystal has next to no gap, but the slab has one of 1.09 eV, and its Fermi level is taken at the middle of that. So its levels are unreliable, and aren't given as values.", "The atoms of so soft a crystal can stay where the learned potential left them, with forces under the limit, so the outer atoms' moves are unsure.", "The remaining notes are on the crystal's structure and ground state.", "In r²SCAN+rVV10, a gap as narrow as this crystal's is often half the real one, or less."]}, "run_times": {"this_property": ["The learned potential PET-OMat, first guess at the structure, which DFT may not use (12 atoms): 10 s on 4 vCPUs (AMD EPYC).", "The learned potential PET-OMat, screening and relaxations of candidate slabs, 3 runs (at most 112 atoms): from 52 s (1 face) to 11 min (12 faces) on 16 vCPUs, summing to 13 min.", "r²SCAN+rVV10 relaxation in a fixed cell (24 atoms, 30 k-points, cell with vacuum, 4 steps): 4.0 min on 4 vCPUs (Intel Xeon Platinum 8488C).", "r²SCAN+rVV10 single point, 2 runs: 49 s (12 atoms, 704 k-points) and 75 s (24 atoms, 64 k-points, cell with vacuum) on 16 vCPUs (AMD EPYC).", "r²SCAN+rVV10 single point (12 atoms, 704 k-points): 5 s on one H100 GPU.", "r²SCAN+rVV10 single point with band energies, 3 runs (24 atoms, 64 k-points, cell with vacuum): from 63 s (bands at 16 k-points) to 89 s (bands at 20 k-points) on 16 vCPUs (AMD EPYC), summing to 3.8 min.", "r²SCAN+rVV10 relaxation in a fixed cell, 3 runs (cell with vacuum): from 94 s (24 atoms, 30 k-points, 8 steps) to 3.9 min (48 atoms, 15 k-points, 7 steps) on 16 vCPUs (AMD EPYC), summing to 8.5 min.", "r²SCAN+rVV10 single point, 4 runs: from 57 s (24 atoms, 64 k-points, cell with vacuum) to 2.9 min (48 atoms, 40 k-points, cell with vacuum) on 16 vCPUs (AMD EPYC), summing to 7.6 min.", "Together these used 9.6 vCPU-hours and 5 s of an H100.", "These runs were for 4 cuts of its faces together."]}}